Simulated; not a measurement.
{"formula": "TaCrGaC", "space_group": "P6_3mc", "property": "magnetic moments under pressure", "method": {"name": "r²SCAN, from cells of slightly less and more volume with the shape and atoms relaxed, at 0 K", "program": "dft", "known_error": "In our tests of r²SCAN on three strongly magnetic metals, the net moment's fall with pressure was within 12% of the measured one in two of them, but three times too small in YFe₂, and in 29 crystals whose d ln m/d ln V was 1 or more, another meta-GGA found no magnetic order in half, and typically differed by a factor of two in the rest."}, "notes": ["The values leave out spin–orbit coupling.", "The remaining notes are on the crystal's structure and ground state.", "r²SCAN puts the magnetic metals Cr, Fe and Co too low in energy beside many of their compounds, so one that has been made can seem unstable, most of all where that element is among its competing phases.", "r²SCAN can give a metal moments that are too large, or that the real one lacks, and can choose the wrong order."], "values": {"log_moment_slope_with_log_volume": 1.19, "hydrostatic_bulk_modulus_GPa": 169}, "structure": {"cell": {"a": 3.054, "c": 13.069}, "sites": [["Ta", "2b", "1/3", "2/3", 0], ["Cr", "2b", "1/3", "2/3", 0.3272], ["Ga", "2b", "1/3", "2/3", 0.6683], ["C", "2a", 0, 0, 0.4001]], "relaxed_in": "r²SCAN", "starting_structure": "a calculated one from the Open Quantum Materials Database"}, "ground_state": {"method": "r²SCAN", "program": "dft", "energy_above_hull_meV_per_atom": 93, "magnetic_order": "antiferromagnetic"}, "notes_on_the_results": {"notes": ["With 2% less and more volume (steps of 0.02 in ln V), and the shape and atoms relaxed, in the same magnetic order, the pressure changes by +3.54 and −3.22 GPa, which is a bulk modulus of 169 GPa. Each 1% of volume changes a by 0.31% and c by 0.37%.", "The integral of the spin density's size, which is 0.69 μB per atom, changes by −2.48% when squeezed and by +2.29% when stretched, so d ln m/d ln V is 1.19."]}, "run_times": {"this_property": ["r²SCAN relaxation in a fixed cell, 7 runs (8 atoms, 1,024 k-points, spin-polarised): from 23 s (3 steps) to 55 s (4 steps) on 16 vCPUs, summing to 4.1 min."]}}